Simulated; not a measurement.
{"formula": "Cs3ZnH5", "space_group": "I4/mcm", "property": "point defect", "of": {"defect": "Cs vacancy", "site": ["Cs", "8h", 0.1781, 0.6781, 0]}, "method": {"name": "r²SCAN supercell at one k-point, searched from several starting structures in PBEsol, corrected for its size, and set against HSE06's band edges", "program": "VASP 6.6.1, with our DFT code for the band edges and the permittivity, and pydefect 0.10.1 for the correction", "known_error": "This sort of defect wasn't checked systematically, but donors' levels deeper than 0.1 eV were 0.4 eV from measured ones on average, and anion vacancies' 0.6 eV, and localised holes were up to 0.8 eV too deep; formation energies were 0.5 eV off for Schottky and Frenkel pairs, nearly all in halides, and a like calculation of neutral oxygen vacancies was 0.8 eV off."}, "notes": ["The remaining notes are on the crystal's structure and ground state.", "The gap in r²SCAN is typically 20 to 30% too narrow, by our tests."], "caution": "Some of these results are doubtful; see the notes after them.", "values": {"host_band_gap_eV": 3.71, "stable_charges": [0, -1], "further_charges_may_be_stable": true, "transition_levels": [{"charges": "0/-1", "above_valence_band_eV": 0.63, "below_conduction_band_eV": 3.08}], "formation_energy_with_fermi_level_at_valence_band_top_eV": {"0": 2.77, "-1": 3.4}, "formation_energy_with_fermi_level_in_mid_gap_eV": 1.54, "growth_for_these_energies": {"chemical_potentials_from_elements_at_0_K_eV": {"Cs": 0.0}, "in_equilibrium_with": ["elemental Cs", "solid Cs₂ZnH₄ from the Materials Project"]}, "unpaired_electrons": {"0": 1, "-1": 0}, "capture_of_a_carrier": {"charge_before": 0, "captures": "electron", "zero_phonon_line_eV": 3.08, "relaxation_energy_eV": 0.43, "mean_phonon_energy_meV": 67, "huang_rhys_factor": null, "classical_barrier_to_nonradiative_capture_eV": 4.1, "emission_peak_if_radiative_eV": 2.65, "emission_width_at_300_K_eV": 0.43}}, "structure": {"cell": {"a": 8.246, "c": 12.206}, "sites": [["Cs", "4a", 0, 0, 0.25], ["Cs", "8h", 0.1781, 0.6781, 0], ["Zn", "4b", 0, 0.5, 0.25], ["H", "4c", 0, 0, 0], ["H", "16l", 0.1149, 0.6149, 0.3297]], "relaxed_in": "r²SCAN", "starting_structure": "a calculated one from the Materials Project"}, "ground_state": {"method": "r²SCAN", "program": "our DFT code", "energy_above_hull_meV_per_atom": 0, "magnetic_order": "none"}, "notes_on_the_results": {"notes": ["Charges from +1 to −1 were calculated, in a supercell of 72 atoms whose images lie 11.7 Å apart. There, at one mean-value k-point, away from Γ, VASP relaxed six defect structures with PBEsol, and then, with r²SCAN, the best at each charge that the defect held. A relaxation stops, often at its first step in the second functional, once it is predicted to gain under 4 meV more in the first or 8 meV in the second, and that gain is counted. One that runs out of steps may have up to 50 meV left. The size correction (after Kumagai and Oba) uses a static permittivity of 8.0 to 8.6 by axis. Of two sites it is on the one that is lowest at a charge of −1, by 0.07 eV in PBEsol. Its other charges were started only there, and on another site its levels may differ.", "Aligned by the mean electrostatic potential, HSE06's valence-band top lies 0.46 eV below r²SCAN's, and its conduction-band bottom 0.15 eV above r²SCAN's, whose gap is 3.10 eV with the supercell's settings. Unless it is said below, a deep level stays put while those edges move, so its depth changes by that edge's shift.", "At the level (0/−1) the hole is localised on and around one H (one with 5 Cs neighbours), though it is at the point of spreading. Its energy is taken from the orbital that it empties, in the distorted cell with that orbital filled, since r²SCAN would spread it out, and moves with the valence-band top from r²SCAN to HSE06. It isn't known whether the defect can turn positive, since no starting structure put a second hole into the first one's distortion.", "At a charge of −1, its 8 nearest H (at first 3.03 to 3.23 Å away) move about 0.15 Å outwards, and its 2 nearest Zn (at first 3.69 Å away) move about 0.15 Å outwards. At a charge of 0 the defect has the localised hole. 42% of its orbital is on one H, with 20% on another H and 8% on one Cs, up to 5.5 Å away. The first H's 5 bonds to Cs, of 2.90 to 2.99 Å, change by between −0.06 and +0.10 Å.", "By these energies the crystal can't form from H₂ at 1000 K and 1 bar (−0.71 eV for H), so the growth that needs the least of that gas is taken, whether or not it is the best.", "At a charge of 0 the defect can capture an electron from the conduction-band bottom, which frees 3.08 eV. The atoms then move, by 3.8 amu^½ Å in mass-weighted distance, and give 0.43 eV to phonons, so the emission peaks at 2.65 eV. Of that relaxation, 0.31 eV is the correction for the cell's size, mostly for the ions' polarisation beyond it. The motion and its forces are only those within the cell. By the forces that set off that motion, the phonons' mean energy is 67 meV, and so the Huang–Rhys factor is 6.4. That makes the band 0.40 eV wide at half its height in the cold, and 0.43 eV at 300 K. The two states' parabolas cross 4.1 eV up, which is the classical barrier to capture without light. Any error in HSE06's gap passes into these energies. Stiff modes rule the phonons' mean energy, and far softer ones the atoms' motion, so that Huang–Rhys factor can't be trusted. In our tests in GaN, this method's emission peaks were 0.15 to 0.9 eV too low.", "With the Fermi level less than 0.31 eV below the conduction-band bottom its energy is below zero, so it would form until it had pushed the Fermi level back.", "HSE06 often makes so wide a gap too narrow, by a few tenths of an eV or, in the widest, by over 2 eV, so levels may lie further from one edge or both than is given, and one just inside the true gap may be missed. The edges' error also passes into the formation energies of charged states, and of those with a shallow or localised carrier."]}, "run_times": {"this_property": ["Our DFT code, r²SCAN single point (18 atoms, 3×3×3 k-mesh): 7 s on 4 vCPUs (AMD EPYC).", "Our DFT code, HSE06 single point (18 atoms, 16 k-points): 36 s on 16 vCPUs (AMD EPYC).", "Our DFT code, r²SCAN single point with band energies (18 atoms, 75 k-points, bands at 4 k-points): 10 s on 4 vCPUs (AMD EPYC).", "Our DFT code, r²SCAN DFPT Γ-point phonons, permittivity and Born charges with their ground state (18 atoms, 3×3×3 k-mesh, further k-points of its own for the field's response): 28 s on 16 vCPUs (AMD EPYC).", "pydefect, finite-size charge corrections, 13 runs: 2 to 4 s each on 4 vCPUs (AMD EPYC), summing to 34 s.", "Its runs, timed or not, include those on the perfect crystal, and any on an element, but not those behind its hull of competing phases."]}}